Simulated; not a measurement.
{"formula": "AuSb3", "space_group": "Cmmm", "property": "relaxed structure and formation energy", "method": {"name": "r²SCAN+rVV10", "program": "dft"}, "notes": ["A learned potential took the relaxation's first steps, and DFT finished it. No distortion of lower symmetry was looked for, except any that an order of spins or orbitals brings, so the crystal may be unstable against one.", "The values with spin–orbit coupling rest on a further run, with no atom moved. All the others leave it out.", "The hull is built from a list of measured and predicted phases of these elements, in the same method. Most of those were relaxed by a learned potential and then loosely by DFT, which in a few left the potential's cell as it was.", "In our tests the cohesive energies of 22 transition metals missed by 0.4 eV per atom on average, and a compound carries its elements' errors in proportion.", "The states at the Fermi level are averaged over about 0.1 eV.", "A label such as Sb1 counts that element's sites, in the structure's order.", "The formation energy is relative to fcc Au and rhombohedral Sb."], "caution": "Some of these results are doubtful; see the notes after them.", "values": {"formation_energy_eV_per_atom": 0.01, "energy_above_hull_meV_per_atom": 51, "cohesive_energy_eV_per_atom": 3.04, "band_gap_eV": 0.0, "states_at_fermi_level_per_eV_per_atom": 0.46, "unenhanced_sommerfeld_coefficient_mJ_per_K2_per_mol_of_atoms": 1.08, "density_g_per_cm3": 9.18, "volume_Å3_per_atom": 25.41, "magnetic_order": "none", "formation_energy_with_spin_orbit_eV_per_atom": 0.007, "band_gap_with_spin_orbit_eV": 0.0, "states_at_fermi_level_with_spin_orbit_per_eV_per_atom": 0.45, "dimensions_of_bonding": 3, "is_polar": false, "nearest_neighbours_Å": {"Au–Sb": 2.81}, "neighbours": {"Au": "6 Sb (4 at 2.81 and 2 at 2.94 Å) [octahedron, angles 84 to 96°]", "Sb1": "2 Au at 2.94 Å and 4 Sb at 3.08 Å", "Sb2": "2 Au at 2.81 Å and 4 Sb (2 at 2.96 and 2 at 3.08 Å)"}, "lowest_mixture_of_other_formulas": [{"formula": "AuSb2", "space_group": "Pa-3", "share_of_atoms": 0.75, "formation_energy_eV_per_atom": -0.055, "structure_is_from": "the Materials Project"}, {"formula": "Sb", "share_of_atoms": 0.25}], "energy_above_that_mixture_meV_per_atom": 51}, "measured": ["Measured on Sb3Au (Im-3m): volume 28.09 Å³/atom (diffraction)."], "structure": {"cell": {"a": 5.881, "b": 8.298, "c": 4.166}, "sites": [["Au", "2a", 0, 0, 0], ["Sb", "2b", 0.5, 0, 0], ["Sb", "4j", 0, 0.2274, 0.5]], "relaxed_in": "r²SCAN+rVV10", "before_relaxation": {"source": "a calculated one from the Alexandria database", "space_group": "Cmmm", "cell": {"a": 5.978, "b": 8.389, "c": 4.22}, "sites": [["Au", "2a", 0, 0, 0], ["Sb", "2b", 0.5, 0, 0], ["Sb", "4j", 0, 0.2252, 0.5]]}}, "notes_on_the_results": {"notes": ["Another structure of this formula, one from Alexandria in space group R-3m, lies 9 meV per atom below the crystal. That structure has a formation energy of 0.001 eV per atom and 25.5 Å³ per atom, and is listed with 4 atoms in its primitive cell. On its own mesh of k-points, that structure's gap is zero in r²SCAN+rVV10.", "Another structure of this formula, one from the Materials Project in space group Im-3m, lies 54 meV per atom above the crystal.", "No moments survive from a start with parallel spins."], "on_the_method": {"known_error": "On compounds with a large volume per atom in our tests, it missed measured formation enthalpies by 0.06 eV per atom and volumes by 1.7% on average. Its competing phases and elements may have used any of our builds. Put on one zero, their energies agreed within 0.13 meV per atom in nine of ten, but about one magnetic run in fifty ended in another state."}}, "run_times": {"relaxation_and_ground_state": ["The learned potential PET-MAD, first guess at the structure, which DFT may not use (4 atoms): 11 s on 4 vCPUs (AMD EPYC).", "r²SCAN+rVV10 single point, 3 runs (4 atoms): from 8 s (90 k-points, spin-polarised) to 11 s (288 k-points, spin-polarised, light settings) on 4 vCPUs (Intel Xeon), summing to 27 s.", "r²SCAN+rVV10 relaxation (4 atoms, 420 k-points, 6 steps): 25 s on 4 vCPUs (Intel Xeon).", "r²SCAN+rVV10 relaxation (4 atoms, 2,112 k-points, 5 steps): 15 s on 16 vCPUs (Intel Xeon).", "r²SCAN+rVV10 single point with band energies (4 atoms, 420 k-points, bands at 346 k-points): 7 s on 16 vCPUs (Intel Xeon).", "r²SCAN+rVV10 single point with density of states (4 atoms, 1,728 k-points): 13 s on 16 vCPUs (Intel Xeon).", "r²SCAN+rVV10+SOC single point with density of states (4 atoms, 1,728 k-points): 36 s on 16 vCPUs (Intel Xeon).", "Together these used 23 vCPU-minutes."]}}